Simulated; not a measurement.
{"material": "amorphous SiO₂/largely crystalline HfO₂ with an oxide layer of 50% Mg and 50% Nb, at 10.9×10¹⁴ cations/cm²", "family": "thinner and thicker dipole layers between amorphous silica and largely crystalline hafnia", "design": {"dopant": "Mg", "codopant": "Nb", "share": 50, "cations": 12}, "added_cations_1e14_per_cm2": {"Mg": 5.44, "Nb": 5.44}, "method": "Learned potentials made this structure. NEP89 quenched the two films, and PET-MAD relaxed them, and then, with every mass set to 25 u, melted the middle of the stack at 5000 K, held it at 3200 K for 4.5 ps, cooled it to 1400 K in 9 ps and then to 100 K, and relaxed it. r²SCAN at 500 eV (PAW, Γ point, dipole correction) then relaxed it for up to 12 steps, towards 0.12 eV/Å. Atoms tagged 0 stayed where the potentials put them, and those tagged 2 moved as one body. The undoped stacks' and crystalline oxides' values were calculated beforehand in the DFT code, with the same PAW files. A threshold shift is the vacuum step of a blank, which is the same stack with a layer of HfO₂, less this stack's. The blank's layer has as many cations as this one. What HSE06 adds to the blank is taken from a blank with eight. No cell was tested for whether bonds still join the silica to the hafnia.", "check_against_measurements": "At this dose the method failed its check. With La, Al and Y, mean shifts from the blank were 0.37 V off, where predicting no shift gives 0.29, though the three came out in the measured order. From the stack with no layer, which wasn't the check's zero, they were 0.20 V off. The measured values were interpolated or scaled from other doses, and the other elements and quantities are unchecked at this one. Measured with Mg alone, in other stacks: −0.2 V (Ritzenthaler et al., ICICDT 2015) and −0.5 V (Sato et al., VLSI Symposium 2008), both at unknown doses. No measured shift was compared for Nb.", "limits": "There is no silicon channel, gate metal or fixed charge, and the layer was put at the interface by hand. The potentials have no explicit long-range electrostatics. PET-MAD's energies favour large dipoles more than r²SCAN's do, so it probably exaggerates differences between layers. The slab's free faces can set its gap. The melt's height is fixed by an assumed volume for each oxide, which the added thickness mostly repeats.", "note": "This is one small glass. Its step scatters from glass to glass by 0.6 to 1.2 V, depending on the layer, so only the mean of many is a prediction. A state's shares are as the DFT code divides it among the atoms, and another division would give other shares.", "zero_of_the_shifts": "The blank only adds HfO₂ to HfO₂, which should shift nothing, yet its vacuum step lies 0.41 ± 0.05 V from that of the stack with no layer, for an unknown cause. So the zero of these shifts is unsure by about that much, and those from the blank were mostly more negative than the measured ones. This layer's mean shift is negative from the blank and positive from the stack with no layer, so the calculation doesn't show which way it moves a threshold.", "threshold_shift_of_all_cells_V": {"mean": -0.16, "standard_error": 0.075, "cells": 128, "mean_from_the_stack_with_no_layer": 0.25}, "r2SCAN": {"vacuum_step_hafnia_less_silica_eV": -1.045, "slab_gap_eV": 3.8, "highest_filled_state_shares": {"O": 0.95, "Si": 0.0, "Hf": 0.04, "Mg": 0.0, "Nb": 0.01}, "lowest_empty_state_shares": {"O": 0.33, "Si": 0.01, "Hf": 0.02, "Mg": 0.03, "Nb": 0.62}, "threshold_shift_V": -1.084, "largest_force_left_eV_per_angstrom": 0.114, "dopants": {"Mg": {"effective_coordination_number": 4.43, "oxygen_bond_angstrom": 2.043, "share_of_its_oxygens_on_Si": 0.38, "share_of_its_oxygens_on_Hf": 0.24}, "Nb": {"effective_coordination_number": 4.28, "oxygen_bond_angstrom": 1.899, "share_of_its_oxygens_on_Si": 0.04, "share_of_its_oxygens_on_Hf": 0.48}}, "Si_O_Si_bridges": 46, "oxygens_on_one_Si": 5, "O_O_bonds": 0}, "structure_from_the_learned_potentials": {"cell_angstrom": [10.5, 10.5, 30.0], "elements": "O Si O O O O O O O O O O O Si Si Si O O Si Si O O O O Si Si O Si Si O Si O Si O O O O Si O Si Si O O O Si O O O O O Si O O O O O O O Si O Si O Si O O Si Si Si Si O O O O Hf O O O Hf O O O Hf O O Hf O O Hf Hf O O Hf O O O O Hf O O O O Hf Hf O Hf O Hf Hf O Hf O O O Hf O O Hf O O Hf O O O Hf Hf O Hf O O O O Hf Hf O O Hf O O O O O Hf O O O Mg Mg O Mg Nb O Mg Mg Nb O O O O Nb O Nb O O O Nb O O O O O O O Mg O Nb O O", "tags": "100110001110111100110010000011100110110001111101011010011110000111001100121121222111221122211111122121222221211212221121221121112212211221112221111111111111111111111111111111111", "positions_angstrom": [[7.871, 8.623, 12.532], [8.002, 7.991, 6.024], [7.133, 3.147, 7.395], [7.994, 6.458, 9.33], [1.35, 6.134, 10.771], [8.863, 3.274, 5.488], [6.727, 7.056, 5.638], [1.797, 2.548, 8.474], [10.09, 7.296, 12.261], [4.002, 7.198, 14.632], [3.294, 7.671, 9.951], [3.029, 1.208, 6.56], [10.16, 9.904, 12.067], [5.687, 0.273, 13.408], [9.907, 3.35, 11.757], [2.607, 7.762, 14.013], [7.755, 9.486, 5.363], [6.931, 1.698, 5.138], [4.974, 4.846, 11.418], [3.59, 9.994, 12.184], [6.109, 5.636, 7.77], [7.339, 0.576, 7.499], [10.425, 3.44, 10.218], [2.779, 5.827, 8.376], [5.842, 5.8, 6.183], [6.678, 1.872, 8.266], [9.803, 2.257, 7.943], [6.895, 0.259, 5.94], [4.323, 8.84, 9.463], [1.784, 6.405, 13.472], [0.676, 6.132, 12.244], [10.271, 7.116, 8.156], [10.006, 3.238, 6.625], [2.101, 0.458, 12.128], [5.59, 3.353, 11.545], [5.298, 10.439, 5.942], [5.973, 5.696, 10.487], [6.897, 2.405, 11.407], [10.113, 4.796, 7.071], [2.876, 5.554, 6.776], [8.895, 7.682, 8.814], [7.048, 1.953, 9.839], [8.294, 3.163, 11.817], [5.208, 9.343, 12.711], [9.239, 8.594, 11.734], [0.138, 2.016, 12.392], [8.03, 8.326, 7.609], [3.556, 4.908, 10.63], [1.516, 6.285, 6.191], [6.269, 0.008, 14.87], [0.568, 0.623, 11.609], [4.183, 9.732, 8.108], [6.651, 1.163, 12.434], [0.881, 2.665, 5.976], [4.234, 6.1, 6.053], [9.17, 8.617, 10.091], [2.828, 8.619, 12.664], [4.061, 9.978, 10.611], [2.74, 6.14, 9.941], [3.01, 3.944, 6.583], [10.464, 6.344, 6.732], [6.355, 4.455, 5.368], [4.367, 0.51, 7.146], [10.456, 4.675, 12.54], [0.435, 0.888, 10.011], [6.39, 6.47, 9.154], [2.219, 2.569, 6.894], [7.271, 3.165, 5.782], [0.362, 2.276, 9.174], [5.712, 7.971, 9.248], [9.401, 7.14, 5.726], [5.075, 1.674, 8.048], [7.376, 9.995, 21.028], [9.205, 10.134, 24.434], [5.63, 9.823, 19.112], [6.723, 8.699, 17.184], [5.704, 8.67, 23.04], [9.406, 6.048, 20.625], [2.204, 0.893, 22.854], [2.205, 3.418, 23.042], [7.455, 0.927, 24.809], [7.348, 8.607, 19.509], [2.243, 1.92, 19.24], [2.565, 5.389, 16.404], [7.454, 7.552, 23.33], [3.953, 6.178, 24.801], [8.006, 0.802, 16.963], [3.972, 3.287, 19.643], [2.205, 10.135, 24.435], [3.956, 8.986, 24.861], [9.203, 0.888, 22.851], [5.64, 0.586, 20.767], [7.425, 2.045, 21.152], [9.755, 2.454, 15.226], [1.694, 0.838, 15.667], [7.464, 7.267, 21.178], [7.325, 3.176, 19.331], [3.955, 0.928, 24.805], [2.205, 8.668, 23.043], [8.92, 9.976, 19.128], [5.705, 6.144, 22.848], [2.246, 5.869, 20.797], [3.954, 2.303, 23.334], [9.204, 3.413, 23.045], [5.705, 4.887, 24.43], [7.452, 3.738, 24.86], [3.953, 7.554, 23.332], [0.568, 3.324, 19.513], [7.454, 8.986, 24.857], [3.956, 8.466, 19.438], [3.935, 1.982, 21.223], [0.456, 3.735, 24.86], [7.722, 4.812, 20.46], [5.706, 10.136, 24.434], [9.206, 8.665, 23.042], [0.452, 6.176, 24.81], [9.129, 0.774, 20.717], [3.927, 7.289, 21.185], [9.208, 6.137, 22.849], [2.16, 0.553, 20.734], [2.199, 6.142, 22.851], [3.955, 3.737, 24.86], [0.465, 4.684, 21.075], [0.127, 8.867, 19.088], [0.454, 7.548, 23.335], [2.52, 6.909, 19.077], [5.788, 5.886, 20.717], [2.296, 4.476, 19.194], [0.455, 8.984, 24.861], [7.454, 6.179, 24.801], [5.613, 4.48, 19.167], [2.204, 4.886, 24.433], [7.453, 2.3, 23.335], [0.54, 7.313, 21.039], [4.009, 4.756, 21.073], [0.455, 2.3, 23.334], [5.704, 3.42, 23.04], [3.861, 8.344, 17.186], [7.121, 3.347, 17.271], [0.472, 2.008, 21.176], [5.707, 0.894, 22.853], [9.205, 4.885, 24.434], [0.452, 0.925, 24.805], [9.227, 2.354, 19.278], [0.929, 3.073, 17.315], [5.56, 7.408, 13.111], [3.525, 5.052, 14.426], [5.661, 5.97, 16.932], [6.028, 0.161, 17.058], [9.63, 0.726, 16.212], [4.802, 5.597, 12.811], [2.588, 1.941, 17.177], [7.754, 9.111, 14.417], [0.59, 3.728, 15.597], [10.367, 5.216, 18.754], [0.379, 10.292, 17.487], [9.375, 9.974, 14.979], [0.908, 7.795, 17.399], [5.49, 4.08, 16.803], [1.963, 8.719, 15.129], [1.362, 5.988, 17.631], [5.049, 3.906, 15.082], [0.379, 10.047, 20.751], [3.872, 9.949, 20.917], [2.255, 9.703, 16.758], [5.677, 1.941, 19.269], [9.087, 7.48, 19.176], [3.771, 0.316, 16.965], [6.555, 7.61, 14.751], [2.093, 3.477, 14.432], [2.23, 9.59, 18.956], [4.041, 3.138, 17.535], [2.334, 1.562, 13.909], [0.011, 5.388, 16.012], [5.482, 7.658, 16.288], [4.108, 0.8, 13.26], [5.694, 7.278, 19.303]]}, "structure_after_r2SCAN": {"cell_angstrom": [10.5, 10.5, 30.0], "elements": "O Si O O O O O O O O O O O Si Si Si O O Si Si O O O O Si Si O Si Si O Si O Si O O O O Si O Si Si O O O Si O O O O O Si O O O O O O O Si O Si O Si O O Si Si Si Si O O O O Hf O O O Hf O O O Hf O O Hf O O Hf Hf O O Hf O O O O Hf O O O O Hf Hf O Hf O Hf Hf O Hf O O O Hf O O Hf O O Hf O O O Hf Hf O Hf O O O O Hf Hf O O Hf O O O O O Hf O O O Mg Mg O Mg Nb O Mg Mg Nb O O O O Nb O Nb O O O Nb O O O O O O O Mg O Nb O O", "tags": "100110001110111100110010000011100110110001111101011010011110000111001100121121222111221122211111122121222221211212221121221121112212211221112221111111111111111111111111111111111", "positions_angstrom": [[7.926, 8.7, 12.492], [8.002, 7.991, 6.024], [7.133, 3.147, 7.395], [8.005, 6.459, 9.337], [1.368, 6.135, 10.745], [8.863, 3.274, 5.488], [6.727, 7.056, 5.638], [1.797, 2.548, 8.474], [10.078, 7.266, 12.224], [4.12, 7.241, 14.496], [3.354, 7.65, 9.948], [3.029, 1.208, 6.56], [10.28, 9.868, 12.029], [5.771, 0.213, 13.33], [9.938, 3.346, 11.749], [2.708, 7.775, 13.908], [7.755, 9.486, 5.363], [6.931, 1.698, 5.138], [4.996, 4.818, 11.371], [3.654, 9.999, 12.122], [6.109, 5.636, 7.77], [7.339, 0.576, 7.499], [10.433, 3.448, 10.206], [2.779, 5.827, 8.376], [5.842, 5.8, 6.183], [6.678, 1.872, 8.266], [9.803, 2.257, 7.943], [6.895, 0.259, 5.94], [4.358, 8.835, 9.446], [1.835, 6.441, 13.403], [0.703, 6.139, 12.22], [10.271, 7.116, 8.156], [10.006, 3.238, 6.625], [2.185, 0.498, 12.034], [5.615, 3.33, 11.505], [5.298, 10.439, 5.942], [5.981, 5.677, 10.443], [6.939, 2.405, 11.387], [10.113, 4.796, 7.071], [2.876, 5.554, 6.776], [8.895, 7.682, 8.814], [7.089, 1.958, 9.822], [8.323, 3.172, 11.817], [5.266, 9.312, 12.615], [9.295, 8.608, 11.704], [0.178, 2.005, 12.349], [8.03, 8.326, 7.609], [3.562, 4.876, 10.616], [1.516, 6.285, 6.191], [6.363, -0.071, 14.786], [0.631, 0.621, 11.567], [4.183, 9.732, 8.108], [6.714, 1.14, 12.378], [0.881, 2.665, 5.976], [4.234, 6.1, 6.053], [9.194, 8.633, 10.067], [2.862, 8.636, 12.553], [4.119, 9.999, 10.557], [2.767, 6.131, 9.939], [3.01, 3.944, 6.583], [10.464, 6.344, 6.732], [6.355, 4.455, 5.368], [4.367, 0.51, 7.146], [10.507, 4.666, 12.543], [0.432, 0.883, 9.977], [6.407, 6.475, 9.136], [2.219, 2.569, 6.894], [7.271, 3.165, 5.782], [0.363, 2.281, 9.166], [5.755, 7.982, 9.239], [9.401, 7.14, 5.726], [5.075, 1.674, 8.048], [7.585, 10.015, 20.804], [9.434, 10.152, 24.201], [5.836, 9.838, 18.889], [6.964, 8.688, 16.972], [5.933, 8.688, 22.807], [9.625, 6.058, 20.405], [2.434, 0.911, 22.621], [2.434, 3.437, 22.809], [7.684, 0.945, 24.576], [7.566, 8.62, 19.286], [2.457, 1.951, 19.003], [2.721, 5.423, 16.188], [7.683, 7.57, 23.097], [4.182, 6.196, 24.568], [8.171, 0.818, 16.808], [4.197, 3.308, 19.403], [2.434, 10.154, 24.202], [4.185, 9.004, 24.628], [9.432, 0.906, 22.618], [5.86, 0.609, 20.537], [7.643, 2.066, 20.92], [9.884, 2.495, 15.079], [1.8, 0.905, 15.515], [7.671, 7.286, 20.948], [7.564, 3.193, 19.108], [4.184, 0.946, 24.572], [2.434, 8.686, 22.81], [9.14, 9.977, 18.932], [5.934, 6.162, 22.616], [2.474, 5.88, 20.577], [4.184, 2.321, 23.101], [9.434, 3.432, 22.812], [5.934, 4.905, 24.197], [7.681, 3.756, 24.627], [4.182, 7.572, 23.099], [0.784, 3.337, 19.302], [7.683, 9.004, 24.624], [4.165, 8.486, 19.237], [4.162, 2.002, 20.98], [0.685, 3.753, 24.627], [7.953, 4.832, 20.236], [5.935, 10.155, 24.201], [9.435, 8.683, 22.809], [0.681, 6.194, 24.577], [9.35, 0.783, 20.494], [4.16, 7.302, 20.964], [9.437, 6.155, 22.616], [2.382, 0.576, 20.505], [2.428, 6.16, 22.618], [4.184, 3.755, 24.627], [0.691, 4.699, 20.859], [0.336, 8.862, 18.922], [0.683, 7.566, 23.102], [2.732, 6.94, 18.875], [6.012, 5.903, 20.482], [2.504, 4.506, 18.961], [0.684, 9.003, 24.628], [7.683, 6.197, 24.568], [5.85, 4.479, 18.951], [2.433, 4.904, 24.2], [7.682, 2.318, 23.102], [0.757, 7.34, 20.807], [4.229, 4.769, 20.834], [0.684, 2.318, 23.101], [5.934, 3.438, 22.806], [4.055, 8.406, 17.002], [7.402, 3.406, 17.061], [0.708, 2.029, 20.949], [5.936, 0.912, 22.62], [9.434, 4.903, 24.201], [0.682, 0.943, 24.572], [9.461, 2.355, 19.05], [1.112, 3.157, 17.103], [5.707, 7.393, 12.969], [3.685, 5.051, 14.337], [5.75, 5.957, 16.751], [6.196, 0.167, 16.926], [9.795, 0.764, 16.061], [4.866, 5.596, 12.746], [2.765, 2.025, 16.944], [7.902, 9.07, 14.423], [0.716, 3.788, 15.387], [10.558, 5.236, 18.558], [0.568, 10.31, 17.326], [9.543, 9.991, 14.854], [1.092, 7.799, 17.238], [5.743, 4.071, 16.584], [2.084, 8.762, 15.009], [1.548, 6.0, 17.45], [5.276, 3.882, 14.874], [0.598, 10.076, 20.555], [4.095, 9.968, 20.706], [2.415, 9.766, 16.603], [5.913, 1.948, 19.016], [9.292, 7.486, 18.964], [3.917, 0.378, 16.774], [6.696, 7.532, 14.601], [2.252, 3.507, 14.262], [2.435, 9.615, 18.773], [4.26, 3.169, 17.306], [2.446, 1.601, 13.771], [0.152, 5.438, 15.836], [5.649, 7.665, 16.134], [4.194, 0.766, 13.212], [5.901, 7.287, 19.066]]}, "run_times": ["melt and quench of 2 cells with the learned potential PET-MAD, 64 runs (177 atoms): 2,523 to 6,088 s each on 4 vCPUs (AMD EPYC, Intel Xeon).", "r²SCAN relaxation, 128 runs (177 atoms): 108 to 919 s each on 16 vCPUs (AMD EPYC, Intel Xeon).", "HSE06 single point, 4 runs (177 atoms): 481 to 632 s each on 16 vCPUs (AMD EPYC)."]}